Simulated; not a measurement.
{"material": "amorphous Si₉₁B₉ oxynitride with 24% N", "nominal_atomic_percent": {"B": 3.28, "N": 15.26, "O": 48.32, "Si": 33.14}, "how_its_cells_were_made": "The learned potential PET-MAD-S 1.6 cooled 6 melts of about 101 atoms (starting temperature 4300 to 4500 K) at 120 K/ps, with its pressure corrected to DFT's, to 45% of their starting temperature, and then to 300 K in a few ps. VASP, in r²SCAN+rVV10 without spin, then relaxed each glass's atoms and volume at 0 K. Springs kept the hot anions from pairing. So fast a quench leaves more disorder than a real glass has, and the composition may really crystallise or unmix.", "cell": "Number 1 of 6. One cell's values scatter about the glass's.", "atoms_in_the_cell": {"B": 3, "N": 15, "O": 48, "Si": 33}, "structure": {"method": "A learned potential's quench, last relaxed in r²SCAN+rVV10 by our DFT code.", "cubic_cell_side_angstrom": 10.719, "positions_angstrom": {"B": [[9.15, 3.26, 8.6], [9.45, 8.82, 0.89], [4.46, 6.07, 8.12]], "N": [[8.23, 8.16, 0.4], [10.0, 1.18, 0.87], [6.42, 2.69, 7.09], [4.59, 9.31, 6.56], [0.96, 5.8, 8.13], [6.99, 10.46, 6.88], [8.08, 3.36, 1.09], [9.22, 8.87, 8.13], [8.65, 2.23, 9.43], [2.31, 2.95, 4.36], [4.6, 1.04, 5.48], [1.7, 10.34, 1.17], [2.86, 4.8, 1.37], [9.79, 9.44, 2.18], [0.22, 3.52, 2.2]], "O": [[0.36, 5.87, 5.08], [8.25, 10.46, 9.95], [10.65, 0.22, 9.0], [2.01, 1.56, 9.84], [2.58, 5.42, 6.09], [1.67, 6.72, 10.66], [5.73, 7.2, 4.93], [5.1, 10.51, 9.07], [7.48, 8.49, 2.96], [5.71, 7.32, 1.59], [4.37, 3.63, 5.52], [4.8, 9.15, 3.48], [4.61, 4.73, 8.23], [5.17, 9.62, 0.87], [3.42, 6.79, 8.69], [8.97, 9.48, 5.09], [10.36, 8.96, 10.59], [1.31, 7.81, 6.46], [5.6, 4.58, 1.64], [0.64, 0.92, 3.25], [3.23, 7.74, 4.85], [1.02, 6.37, 2.45], [4.03, 1.08, 0.47], [3.78, 5.25, 3.66], [9.05, 2.06, 3.23], [0.86, 8.37, 4.01], [6.29, 3.57, 9.72], [5.4, 6.78, 7.45], [3.27, 7.71, 1.79], [8.37, 4.27, 8.08], [2.18, 2.31, 1.57], [7.04, 1.49, 4.71], [9.42, 7.2, 3.69], [4.5, 2.76, 3.01], [2.71, 0.63, 7.48], [2.17, 3.3, 7.94], [0.96, 4.06, 10.27], [1.34, 8.52, 8.81], [8.68, 3.24, 5.64], [2.32, 10.14, 5.33], [7.02, 5.21, 6.08], [6.63, 8.59, 8.82], [7.25, 3.94, 3.57], [6.5, 1.24, 0.21], [10.44, 3.25, 8.17], [7.65, 7.75, 6.46], [7.83, 5.94, 1.91], [4.34, 2.2, 8.68]], "Si": [[10.66, 9.3, 9.02], [1.51, 3.8, 1.04], [4.03, 2.36, 4.54], [0.25, 10.72, 1.87], [1.92, 8.6, 5.18], [6.49, 6.68, 6.25], [4.68, 8.52, 1.96], [8.02, 2.69, 4.26], [7.31, 2.58, 10.48], [6.3, 1.21, 6.12], [2.29, 6.49, 1.42], [4.21, 4.29, 2.38], [5.78, 9.64, 7.87], [8.31, 9.23, 6.61], [7.18, 4.48, 2.05], [2.45, 0.92, 0.56], [3.12, 4.48, 4.93], [1.86, 6.99, 9.09], [9.5, 2.58, 1.75], [1.25, 2.4, 3.12], [1.2, 6.19, 6.45], [4.68, 8.41, 4.95], [3.54, 10.67, 6.28], [8.95, 8.78, 3.58], [7.63, 3.87, 6.71], [5.26, 0.23, 10.66], [0.25, 6.87, 3.77], [9.48, 0.84, 9.98], [7.31, 7.47, 1.69], [8.07, 8.9, 9.52], [5.41, 3.33, 8.37], [0.97, 4.14, 8.64], [2.78, 1.9, 8.48]]}}, "density": {"method": "The volume that VASP's r²SCAN+rVV10 gave after the learned potential's quench.", "known_error": "It was 4% from the measured density (root mean square) in 45 oxide glasses and dense films.", "g_per_cm3": 2.61}, "thermal_conductivity": {"method": "Calculated by the harmonic theory of Allen and Feldman, in r²SCAN+rVV10 without spin, by our plane-wave PAW DFT code. That relaxed the cell's atoms again at its volume, to 0.003 eV/Å, and found its force constants by perturbation theory, at 500 eV and Γ. They were interpolated to 4×4×4 wavevectors, with the long-ranged forces of the Born charges. A mode's diffusivity sums its couplings to the others by the heat flux, and we gave that sum's delta function a Gaussian's standard deviation of 1.7 meV, which is four spacings of the lower half of the modes. The modes have Bose–Einstein statistics, and the structure is frozen at every temperature. Anharmonicity, the long free paths of sound waves, any electrons' heat and a film's interfaces are left out.", "known_error": "It usually reads low, and it failed its check on films. For about 55 bulk oxide glasses at room temperature, it gave a median 0.8 of the measured value, and 0.65 to 1.1 for eight in ten. About a quarter of those were measured as diffusivities, which we multiplied by our own heat capacities. For 19 oxide and nitride films the median was 0.8 too, but that range was 0.5 to 1.6, and it predicted the changes between one laboratory's films no better than assuming none. In–Zn and In–Ga–Zn oxides read 0.45 to 0.75, and no oxide of Hf or Zr could be checked. Other temperatures are nearly unchecked, and the cold values can be much lower still, as Si₃N₄'s was at 100 K.", "at_300_k_w_per_m_k": 0.988, "along_x_y_and_z_at_300_k_w_per_m_k": [0.942, 0.935, 1.09], "by_temperature_w_per_m_k": {"100 K": 0.428, "150 K": 0.634, "200 K": 0.787, "250 K": 0.901, "300 K": 0.988, "400 K": 1.11, "500 K": 1.18, "600 K": 1.23}}, "dielectric_response": {"method": "Perturbation theory in r²SCAN+rVV10 by our DFT code, on a shifted 2×2×2 mesh, with the ions' part from the harmonic modes at Γ. One soft mode can dominate that part in a cell.", "known_error": "These weren't themselves checked against measurements. In 356 oxide cells both constants were a median 2% above those of a method in VASP, whose static constant erred by about 25% against measured oxides. That one was 1.6 to 1.8 times too high for five of nine films with much La or Zr, and only 0.4 to 0.6 of the four highest measured constants, those of Nb₂O₅, SrTa₂O₆, LaLuO₃ and a bismuth borate.", "electronic_dielectric_constant": 2.7, "static_dielectric_constant": 5.05, "mean_born_charges_e": {"B": 2.16, "N": -2.01, "O": -1.72, "Si": 3.22}}, "run_times": ["r²SCAN+rVV10 relaxation, perturbation theory with a field and Allen–Feldman sums in our DFT code (99 atoms): 431 s on 16 vCPUs (AMD EPYC)."]}